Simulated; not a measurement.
{"material": "amorphous La₂Hf₂O₇", "defect": "interstitial Cl", "method": "These results are calculated by density functional theory, in the hybrid HSE06 unless a key names another functional. The film is modelled by 6 periodic cells, with no surface, which were chosen from 8 for a low energy and a wide gap. First the learned potential PET-MAD-S 1.6 quenched them from the melt at about 80 K/ps, with springs to keep hot anions from pairing. r²SCAN then aged each by keeping whichever of over 100 local disturbances lowered it, and r²SCAN+rVV10 relaxed it to zero stress. Plain r²SCAN then relaxed its atoms once more. Each site is a random hollow of a cell. The film only relaxes about the defect, and isn't melted or annealed with it, so an impurity that was there during growth may be bonded otherwise. The search can move the defect by a bond or more, and to another place at each charge. Our plane-wave PAW DFT code relaxed each charge at fixed volume and spin, first in r²SCAN (500 eV) from distorted starts and from the neighbouring charges' structures, and then in HSE06 (450 eV) from the best of those, at Γ. Spin–orbit coupling and zero-point motion are left out. Charged cells have Kumagai and Oba's correction, and vertical levels that of Gake et al., both in our own code, with the film's dielectric constants from perturbation theory in r²SCAN, at Γ in one to three of its cells.", "known_error": "In our tests, mostly on vacancies, H and main-group guests in oxides and nitrides, a site's thermodynamic level in HSE06 moved by 0.05 eV in VASP at the same structures (root mean square), by 0.2 in a cell four times as large, and by 0.2 with 60% more starts, which moved a mean of six sites by 0.1. Most hardly moved, and a few by 1 eV or more. Those starts moved HSE06's vertical levels by 0.4 eV, and formation energies in both HSE06 and r²SCAN by 0.2, apart from two sites in Si₃N₄. Where we compared them, HSE06's gaps of such cells lay from about 1.5 eV under measured ones (SiO₂ and AlN) to about 1 over (Nb₂O₅), so whether a level near an edge is in a real film's gap isn't settled.", "check_against_measurements": "In HSE06, eleven vertical levels in amorphous oxides were 0.9 eV from measured absorption, photoemission and detrapping energies (root mean square), which misses our bar of 0.6, though an absorption also has the attraction that these leave out. The error in a change was 1.2 eV, against 2.1 for predicting none. HSE06's thermodynamic levels in two silicate glasses failed against redox potentials in melts: under 80% of pairs were in order, and changes were worse than predicting none. A melt compensates each charge and these cells don't, and the errors follow the defect's charge, by about 1 eV for each unit.", "definitions": "A level is the Fermi level at which two relaxed charges are equal in energy, whatever barrier lies between them. A vertical level keeps the atoms of its first charge, and has no attraction between electron and hole. Each method's edges are its own highest filled and lowest empty levels of the same cell with nothing added. They can be tail states, and they and the film's own traps can lie on the miscoordinated atoms that a fast quench leaves. U is the level at which a charge gains an electron less that at which it loses one. It is given only at sites where every carrier is on or beside the defect, so its mean needn't be the difference of the mean levels. A carrier counts as spread if under about half of it lies in a sphere of 15 atoms' volume. So small a cell can't hold a shallow, hydrogen-like state. A state with no unpaired electron is spin-restricted. Each method has its own state of each charge, which is the lowest that it found, except that one with a spread carrier has to be 0.7 eV lower to count, and one with a carrier trapped elsewhere 0.5 eV. Charges that weren't tried can be lower, as the film itself can trap further carriers. A bond is any contact within 0.45 Å of the covalent radii's sum that no third atom bridges at over 80°. Formation energies have the Fermi level at the method's own valence edge, and exchange atoms with Cl₂ molecules. They leave out what the glass itself gained, where undoing the defect shows a gain. An atom's spin or share is that in its Voronoi cell.", "charges_tried": ["+1", "0", "−1"], "site": "3 of 6", "place_angstrom": [1.03, 4.75, 3.71], "the_host_cells_atoms_by_number_of_bonds_in_r2scan": {"Hf": {"5": 3, "6": 16, "7": 1}, "La": {"5": 1, "6": 3, "7": 7, "8": 8, "9": 1}, "O": {"3": 20, "4": 47, "5": 3}}, "structure_before_relaxing_made_from_the_r2scan_host": {"lattice_angstrom": [[11.878, 0.213, 0.035], [0.215, 11.761, 0.107], [0.031, 0.102, 11.601]], "positions_angstrom": {"Hf1": [8.32, 0.22, 1.72], "Hf2": [8.9, 5.42, 9.93], "Hf3": [9.6, 3.2, 1.26], "Hf4": [8.86, 8.99, 3.37], "Hf5": [3.09, 10.81, 6.84], "Hf6": [11.25, 7.83, 5.2], "Hf7": [8.63, 0.11, 5.78], "Hf8": [8.34, 3.37, 7.38], "Hf9": [8.2, 1.29, 10.08], "Hf10": [3.01, 11.13, 1.53], "Hf11": [10.87, 5.51, 7.36], "Hf12": [6.69, 7.65, 9.82], "Hf13": [4.72, 1.98, 1.8], "Hf14": [6.96, 2.97, 3.93], "Hf15": [0.87, 2.73, 1.65], "Hf16": [2.46, 3.64, 7.59], "Hf17": [12.36, 8.85, 8.2], "Hf18": [5.81, 8.55, 2.03], "Hf19": [3.46, 4.99, 1.31], "Hf20": [4.3, 4.86, 4.51], "La21": [11.92, 11.23, 11.11], "La22": [5.7, 1.19, 7.35], "La23": [5.98, 11.13, 4.28], "La24": [7.05, 5.65, 1.49], "La25": [11.6, 6.52, 1.8], "La26": [3.09, 8.28, 11.35], "La27": [5.18, 4.05, 9.68], "La28": [0.02, 12.08, 7.2], "La29": [9.1, 9.24, 11.42], "La30": [11.3, 2.83, 9.51], "La31": [7.27, 6.34, 5.54], "La32": [2.79, 1.07, 9.82], "La33": [2.66, 8.25, 4.17], "La34": [1.42, 5.57, 10.1], "La35": [-1.32, 3.19, 4.52], "La36": [8.71, 8.99, 7.62], "La37": [4.11, 7.35, 7.68], "La38": [5.72, 10.82, 10.55], "La39": [2.62, 1.7, 4.64], "La40": [11.44, -0.19, 3.33], "O41": [7.03, 1.4, 5.2], "O42": [1.76, 3.27, 9.64], "O43": [10.84, 7.6, 7.4], "O44": [2.39, 10.52, -0.37], "O45": [8.33, 1.93, 0.34], "O46": [7.36, 10.03, 2.22], "O47": [9.73, 1.57, 2.54], "O48": [10.02, 0.65, 9.77], "O49": [0.94, 5.0, 7.61], "O50": [10.21, 10.87, 1.39], "O51": [0.65, 0.71, 9.46], "O52": [1.02, 7.27, 0.22], "O53": [3.57, 5.73, 11.05], "O54": [6.6, 7.38, 7.77], "O55": [8.24, 3.83, 5.38], "O56": [6.61, 1.35, 2.47], "O57": [8.28, 1.33, 7.6], "O58": [9.63, 7.95, 1.83], "O59": [4.84, 8.41, 9.79], "O60": [9.13, 5.0, 0.32], "O61": [3.68, 9.11, 6.22], "O62": [1.93, 9.9, 2.62], "O63": [4.82, 9.22, 3.61], "O64": [3.64, 5.18, 8.39], "O65": [3.09, 3.83, 5.69], "O66": [1.45, 10.37, 8.0], "O67": [6.83, 5.65, 10.36], "O68": [10.8, 9.4, 4.0], "O69": [7.43, 9.58, 9.54], "O70": [8.7, 3.3, 9.53], "O71": [5.19, 3.88, 1.0], "O72": [4.59, 9.8, 0.91], "O73": [10.36, 1.11, 5.24], "O74": [10.9, 5.29, 9.55], "O75": [10.77, 5.75, 5.37], "O76": [11.31, 2.68, 0.22], "O77": [8.23, 3.85, 2.61], "O78": [10.13, 10.65, 6.89], "O79": [1.21, 0.68, 1.27], "O80": [7.32, 10.61, 6.35], "O81": [3.87, 0.41, 2.86], "O82": [4.89, 2.86, 3.86], "O83": [4.78, 6.4, 5.62], "O84": [0.61, 7.05, 3.71], "O85": [8.97, 8.03, 5.23], "O86": [11.13, 9.45, 9.7], "O87": [3.12, 5.68, 3.22], "O88": [3.99, 2.48, 8.36], "O89": [1.44, 4.62, 0.89], "O90": [6.41, 3.6, 7.66], "O91": [7.94, 11.42, 11.49], "O92": [1.64, 11.42, 5.45], "O93": [8.78, 5.41, 7.77], "O94": [8.81, 7.41, 9.81], "O95": [6.26, 4.95, 3.9], "O96": [1.96, 7.69, 9.03], "O97": [2.93, 2.95, 2.04], "O98": [4.73, 6.87, 1.54], "O99": [4.23, 11.32, 8.5], "O100": [11.12, 4.16, 2.37], "O101": [0.59, 2.06, 3.55], "O102": [10.52, 3.43, 7.15], "O103": [0.98, 8.34, 6.09], "O104": [6.22, 1.19, 9.64], "O105": [4.39, 12.73, 11.95], "O106": [6.98, 8.09, 11.87], "O107": [1.58, 1.91, 6.97], "O108": [7.24, 7.52, 3.21], "O109": [8.74, 11.14, 3.92], "O110": [4.19, 0.26, 5.72], "Cl111": [1.03, 4.75, 3.71]}}, "gap_in_hse06_ev": 5.34, "gap_in_r2scan_ev": 4.25, "levels": [{"charges": "+1/0", "above_valence_edge_in_hse06_ev": 1.44, "below_conduction_edge_in_hse06_ev": 3.9, "above_valence_edge_in_r2scan_ev": 0.42, "notes_on_hse06": ["Here the spin changes on the atoms beside the Cl, and hardly on the Cl itself."]}, {"charges": "0/−1", "above_valence_edge_in_hse06_ev": 1.12, "below_conduction_edge_in_hse06_ev": 4.22, "above_valence_edge_in_r2scan_ev": 0.46, "notes_on_hse06": ["Here the spin changes on the atoms beside the Cl, and hardly on the Cl itself."]}, {"charges": "+1/−1", "above_valence_edge_in_hse06_ev": 1.28, "below_conduction_edge_in_hse06_ev": 4.06, "above_valence_edge_in_r2scan_ev": 0.44}], "vertical_levels": [{"from_charge": "0", "to_charge": "−1", "above_valence_edge_in_hse06_ev": 2.73, "below_conduction_edge_in_hse06_ev": 2.61}], "u_by_charge_in_hse06_ev": {"0": -0.32}, "states_in_hse06": [{"charge": "+1", "unpaired_electrons": 0, "carriers": "on or beside the defect", "lowest_of_the_charges_tried_at_fermi_levels": "below 1.28 eV", "formation_energy_in_hse06_ev": -0.69, "formation_energy_in_r2scan_ev": -0.11, "correction_included_in_hse06_ev": 0.21, "bonds_of_the_added_Cl": "Hf at 2.57, La at 3.08, La at 3.33 Å", "new_bonds_between_anions": ["O87–O98 at 1.47 Å"], "other_minima": [{"uncorrected_energy_over_this_in_hse06_ev": 0.54, "unpaired_electrons": 2, "carriers": "some trapped elsewhere in the film"}], "unpaired_electrons_tried_in_either_method": [0, 2], "starts": {"HSE06": 2, "r²SCAN": 14}, "largest_force_ev_per_angstrom": 0.039, "relaxed_positions_of_atoms_that_moved_over_0.15_angstrom": {"Hf5": [3.17, 10.83, 6.99], "Hf19": [3.41, 4.81, 1.2], "La22": [5.61, 1.39, 7.36], "La26": [2.98, 8.33, 11.24], "La32": [2.73, 1.16, 10.0], "La33": [2.44, 8.76, 4.28], "La35": [-1.12, 3.15, 4.57], "La40": [11.25, -0.19, 3.29], "O51": [0.67, 0.75, 9.3], "O55": [8.37, 3.73, 5.33], "O62": [1.74, 10.23, 2.62], "O65": [3.79, 3.49, 5.98], "O71": [5.2, 3.79, 0.82], "O72": [4.48, 9.68, 0.92], "O79": [1.42, 0.82, 0.79], "O82": [4.9, 2.91, 3.64], "O84": [0.67, 7.25, 3.7], "O87": [3.75, 6.11, 2.83], "O88": [3.94, 2.51, 8.55], "O92": [1.78, 11.34, 5.53], "O95": [6.29, 4.9, 4.06], "O97": [2.95, 2.85, 1.77], "O98": [4.69, 6.65, 1.83], "O99": [4.23, 11.42, 8.63], "O101": [0.6, 1.79, 3.35], "O103": [0.89, 8.46, 6.13], "O105": [4.53, 12.56, 11.94], "O106": [6.79, 7.98, 11.96], "O107": [1.44, 2.13, 6.67], "Cl111": [1.84, 4.6, 4.1]}}, {"charge": "0", "unpaired_electrons": 1, "carriers": "on or beside the defect", "formation_energy_in_hse06_ev": 0.75, "formation_energy_in_r2scan_ev": 0.31, "bonds_of_the_added_Cl": "Hf at 2.69, La at 2.97, La at 3.09 Å", "atoms_with_most_spin": [{"atom": "O98", "spin": 0.48, "from_the_added_atom_angstrom": 4.9, "bonds": "Hf at 2.17, Hf at 2.28, La at 2.58, La at 2.94 Å"}, {"atom": "O87", "spin": 0.47, "from_the_added_atom_angstrom": 2.7, "bonds": "Hf at 2.06, Hf at 2.10, La at 3.06 Å"}], "unpaired_electrons_tried_in_either_method": [1], "starts": {"HSE06": 1, "r²SCAN": 14}, "largest_force_ev_per_angstrom": 0.03, "relaxed_positions_of_atoms_that_moved_over_0.15_angstrom": {"Hf20": [4.32, 4.76, 4.62], "La22": [5.57, 1.43, 7.33], "La32": [2.72, 1.13, 9.98], "La33": [2.5, 8.56, 4.22], "La35": [-1.15, 3.15, 4.56], "La40": [11.26, -0.2, 3.31], "O62": [1.79, 10.16, 2.63], "O65": [3.84, 3.41, 6.04], "O79": [1.45, 0.85, 0.82], "O82": [4.91, 2.87, 3.69], "O83": [4.82, 6.27, 5.73], "O87": [3.46, 5.89, 3.08], "O88": [3.95, 2.53, 8.61], "O95": [6.26, 4.89, 4.05], "O101": [0.59, 1.79, 3.35], "O105": [4.51, 12.62, 11.93], "O107": [1.51, 2.03, 6.81], "Cl111": [1.64, 4.46, 4.5]}}, {"charge": "−1", "unpaired_electrons": 0, "lowest_of_the_charges_tried_at_fermi_levels": "above 1.28 eV", "formation_energy_in_hse06_ev": 1.87, "formation_energy_in_r2scan_ev": 0.77, "correction_included_in_hse06_ev": -0.06, "bonds_of_the_added_Cl": "Hf at 2.82, La at 2.89, La at 2.98, Hf at 2.99 Å", "unpaired_electrons_tried_in_either_method": [0], "starts": {"HSE06": 1, "r²SCAN": 9}, "largest_force_ev_per_angstrom": 0.045, "relaxed_positions_of_atoms_that_moved_over_0.15_angstrom": {"Hf20": [4.3, 4.75, 4.64], "La22": [5.53, 1.47, 7.31], "La27": [5.14, 4.2, 9.77], "O47": [9.61, 1.64, 2.61], "O62": [1.86, 10.06, 2.63], "O65": [3.89, 3.35, 6.08], "O77": [8.09, 3.9, 2.53], "O79": [1.41, 0.82, 0.86], "O80": [7.39, 10.51, 6.21], "O82": [4.9, 2.86, 3.7], "O87": [3.33, 5.7, 3.2], "O88": [3.98, 2.57, 8.67], "O95": [6.23, 4.89, 4.08], "O101": [0.57, 1.8, 3.36], "O107": [1.72, 1.81, 7.01], "Cl111": [1.52, 4.3, 4.87]}}]}